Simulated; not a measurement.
{"formula": "ZrNi2Al5", "space_group": "I4/mmm", "property": "surface energy and work function", "of": {"face": "(1 1 4)", "termination": "2 Al, with Ni at 0.11 Å beneath it as cut"}, "method": {"name": "r²SCAN on a slab", "program": "dft", "known_error": "In our r²SCAN tests, work functions were 0.2 eV too low on average and up to 0.7 (37 faces of 16 crystals), and five elements' mean surface energies within 21% of measurement; compounds' are untested."}, "notes": ["The slab has no spin, so any moment that Ni would take up at the face is left out.", "The surface stress is rough: in our test on one face of a metal, it went from 0.8 to 1.9 N/m with the mesh and the thickness.", "The cut breaks 15.4 Al–Al (2.83 to 2.93 Å), 15.4 Ni–Al (2.40 to 2.58 Å), 11.6 Zr–Al (2.83 to 2.93 Å) and 3.9 Ni–Ni (2.84 Å) bonds per nm², for the two new faces together.", "The slab is bare and stoichiometric. A learned potential (PET-OMat) chose its cut and starting positions, from which r²SCAN relaxed it. A reconstruction may have been missed, and no other thickness was tried."], "values": {"surface_energy_J_per_m2": 1.76, "work_function_eV": 4.49, "tensile_surface_stress_averaged_over_directions_N_per_m": 2.2, "outer_atoms_move_out_from_slab_middle_A": {"Al": 0.06}}, "structure": {"cell": {"a": 3.999, "c": 14.469}, "sites": [["Zr", "2a", 0, 0, 0], ["Ni", "4e", 0, 0, 0.2394], ["Al", "2b", 0, 0, 0.5], ["Al", "8g", 0, 0.5, 0.1483]], "relaxed_in": "r²SCAN", "starting_structure": "a calculated one from the Materials Project", "slab": {"atoms": 40, "thickness_A": 11.1, "surface_cell": {"a": 5.66, "b": 9.61, "gamma": 72.9}}}, "ground_state": {"method": "r²SCAN", "program": "dft", "energy_above_hull_meV_per_atom": 3, "magnetic_order": "none"}, "run_times": {"this_property": ["The learned potential PET-OMat, first guess at the structure, which DFT may not use (8 atoms): 10 s on 4 vCPUs (AMD EPYC).", "The learned potential PET-OMat, screening and relaxations of candidate slabs, 3 runs (at most 112 atoms): from 38 s (1 face) to 3.2 min (14 faces) on 16 vCPUs (AMD EPYC), summing to 4.5 min.", "r²SCAN relaxation in a fixed cell (40 atoms, 28 k-points, cell with vacuum, 5 steps): 4 s on one H100 GPU.", "r²SCAN relaxation in a fixed cell (16 atoms, 100 k-points, cell with vacuum, 6 steps): 24 s on 4 vCPUs (AMD EPYC 9R45).", "r²SCAN relaxation in a fixed cell (48 atoms, 25 k-points, cell with vacuum, 4 steps): 30 s on 16 vCPUs (AMD EPYC).", "r²SCAN single point, 3 runs: from 18 s (16 atoms, 833 k-points) to 72 s (40 atoms, 60 k-points, cell with vacuum) on 16 vCPUs, summing to 2.1 min.", "r²SCAN single point, 3 runs: from 33 s (16 atoms, 196 k-points, cell with vacuum) to 65 s (8 atoms, 1,800 k-points) on 4 vCPUs (Intel Xeon), summing to 2.2 min.", "r²SCAN relaxation in a fixed cell (24 atoms, 50 k-points, cell with vacuum, 5 steps): 40 s on 16 vCPUs (AMD EPYC).", "r²SCAN single point (24 atoms, 98 k-points, cell with vacuum): 44 s on 16 vCPUs (AMD EPYC).", "r²SCAN single point (8 atoms, 1,666 k-points): 44 s on 4 vCPUs (AMD EPYC).", "Together these used 2.5 vCPU-hours and 4 s of an H100.", "These runs were for 4 cuts of its faces together."]}}